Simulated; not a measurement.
{"formula": "Sr5Al10Si14O48", "space_group": "P1", "property": "spin–orbit splittings at the band edges", "method": {"name": "r²SCAN with spin–orbit coupling", "program": "dft", "known_error": "In our tests on 11 semiconductors with no atom heavier than tellurium, r²SCAN's split-off energies were typically 5% under the measured ones (in Carrier and Wei, arXiv:cond-mat/0403409), while its gaps are usually too narrow, and its spin splittings have had only one test against measurement (Sakano et al., arXiv:1205.3005)."}, "notes": ["The bands, and so the gap, were made self-consistent with spin–orbit coupling, with no atom moved.", "Coordinates of k are in the reciprocal axes of the conventional cell.", "The remaining notes are on the crystal's structure and ground state.", "The gap in r²SCAN is typically 20 to 30% too narrow, by our tests."], "values": {"r²SCAN_gap_without_the_coupling_eV": 5.01, "r²SCAN_gap_with_the_coupling_eV": 5.02, "valence_top_at": "near k = (0, 0.5, −0.17)", "conduction_bottom_at": "Γ", "valence_spin_splitting_meV": 0, "valence_spin_splitting_coefficient_α_eV_Å": "under 0.05", "conduction_spin_splitting_meV": 0, "conduction_spin_splitting_coefficient_α_eV_Å": "under 0.05"}, "structure": {"cell": {"a": 7.183, "b": 7.695, "c": 19.872, "alpha": 100.07, "beta": 90.64, "gamma": 103.49}, "sites": [["Sr", "1a", 0, 0, 0], ["Sr", "1a", 0.096, 0.3338, 0.1888], ["Sr", "1a", 0.3111, 0.2827, 0.6804], ["Sr", "1a", 0.4218, 0.6646, 0.8555], ["Sr", "1a", 0.6625, 0.6322, 0.3526], ["Al", "1a", 0.0888, 0.2525, 0.8285], ["Al", "1a", 0.2238, 0.7141, 0.7068], ["Al", "1a", 0.3322, 0.3963, 0.0469], ["Al", "1a", 0.4447, 0.5733, 0.499], ["Al", "1a", 0.5347, 0.2502, 0.8296], ["Al", "1a", 0.5809, 0.0601, 0.3769], ["Al", "1a", 0.595, 0.2135, 0.2461], ["Al", "1a", 0.7915, 0.9237, 0.1565], ["Al", "1a", 0.8775, 0.3921, 0.0444], ["Al", "1a", 0.9838, 0.8477, 0.8312], ["Si", "1a", 0.0198, 0.0705, 0.3788], ["Si", "1a", 0.1346, 0.4709, 0.3752], ["Si", "1a", 0.2274, 0.7818, 0.2952], ["Si", "1a", 0.2319, 0.8619, 0.5786], ["Si", "1a", 0.237, 0.9212, 0.1639], ["Si", "1a", 0.3292, 0.1697, 0.4993], ["Si", "1a", 0.4793, 0.7915, 0.0385], ["Si", "1a", 0.5252, 0.1008, 0.9612], ["Si", "1a", 0.6432, 0.5277, 0.1706], ["Si", "1a", 0.6695, 0.7254, 0.7069], ["Si", "1a", 0.775, 0.1267, 0.7024], ["Si", "1a", 0.8739, 0.4321, 0.6245], ["Si", "1a", 0.8876, 0.5891, 0.4983], ["Si", "1a", 0.8894, 0.543, 0.913], ["O", "1a", 0.0222, 0.7742, 0.5396], ["O", "1a", 0.0315, 0.0733, 0.8709], ["O", "1a", 0.0398, 0.9677, 0.1409], ["O", "1a", 0.0528, 0.4533, 0.8759], ["O", "1a", 0.0703, 0.2543, 0.3437], ["O", "1a", 0.0901, 0.9065, 0.3302], ["O", "1a", 0.0891, 0.3289, 0.0624], ["O", "1a", 0.0867, 0.505, 0.6602], ["O", "1a", 0.1279, 0.1224, 0.4531], ["O", "1a", 0.1399, 0.5686, 0.3067], ["O", "1a", 0.1689, 0.7697, 0.7903], ["O", "1a", 0.204, 0.7623, 0.2122], ["O", "1a", 0.2236, 0.8872, 0.6606], ["O", "1a", 0.2871, 0.0721, 0.5665], ["O", "1a", 0.3269, 0.846, 0.0937], ["O", "1a", 0.3304, 0.3222, 0.8091], ["O", "1a", 0.3418, 0.5326, 0.4137], ["O", "1a", 0.3648, 0.1067, 0.2073], ["O", "1a", 0.3664, 0.1944, 0.9991], ["O", "1a", 0.3836, 0.3801, 0.5347], ["O", "1a", 0.3814, 0.751, 0.5488], ["O", "1a", 0.4168, 0.5793, 0.0065], ["O", "1a", 0.4329, 0.4534, 0.1309], ["O", "1a", 0.4417, 0.8485, 0.3278], ["O", "1a", 0.4414, 0.6458, 0.7143], ["O", "1a", 0.4616, 0.8851, 0.971], ["O", "1a", 0.4865, 0.096, 0.4556], ["O", "1a", 0.5151, 0.0809, 0.8792], ["O", "1a", 0.5999, 0.2374, 0.3341], ["O", "1a", 0.6057, 0.1862, 0.7466], ["O", "1a", 0.629, 0.4447, 0.2406], ["O", "1a", 0.6842, 0.6218, 0.4783], ["O", "1a", 0.6775, 0.4499, 0.877], ["O", "1a", 0.6943, 0.8706, 0.0714], ["O", "1a", 0.7005, 0.7443, 0.1969], ["O", "1a", 0.7175, 0.908, 0.6737], ["O", "1a", 0.7367, 0.1862, 0.9975], ["O", "1a", 0.735, 0.5616, 0.6564], ["O", "1a", 0.7636, 0.7661, 0.7832], ["O", "1a", 0.7746, 0.1306, 0.2031], ["O", "1a", 0.7955, 0.9891, 0.3832], ["O", "1a", 0.7865, 0.2254, 0.6352], ["O", "1a", 0.8085, 0.4582, 0.1266], ["O", "1a", 0.8761, 0.429, 0.5421], ["O", "1a", 0.9, 0.5561, 0.9949], ["O", "1a", 0.9375, 0.7543, 0.9052], ["O", "1a", 0.971, 0.535, 0.4223], ["O", "1a", 0.9821, 0.1904, 0.7434]], "relaxed_in": "r²SCAN", "starting_structure": "a calculated one from the Materials Project"}, "ground_state": {"method": "r²SCAN", "program": "dft", "energy_above_hull_meV_per_atom": 35, "magnetic_order": "none"}, "notes_on_the_results": {"notes": ["Without the coupling, neither edge is a threefold level that lies clear of the other bands, so no split-off energy is given.", "Spins at the valence edge: the band's two branches lie within 1 meV of each other. Near the zone-boundary point k = (0, 0.5, 0) they have no splitting that is linear in k, or one with a coefficient under 0.05 eV Å.", "Spins at the conduction edge: the band's two branches lie within 1 meV of each other. Near Γ they have no splitting that is linear in k, or one with a coefficient under 0.05 eV Å."]}, "run_times": {"this_property": ["r²SCAN+SOC single point with band energies (77 atoms, 12 k-points, with a search for the band edges over many further k-points): 11 min on 16 vCPUs (Intel Xeon)."]}}